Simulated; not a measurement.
{"formula": "La4CAs", "space_group": "C2/c", "property": "magnetic ground state among collinear orders", "method": {"name": "r²SCAN", "program": "dft", "known_error": "On metals with no moment on V to Ni or in an f shell in our tests, it told rightly whether a magnet has a net moment or is an antiferromagnet in 4 of 7, gave moments to 7 of 18 that have no magnetic order, and made weak magnets' moments several times too large. Its competing phases and elements may have used any of our builds. Put on one zero, their energies agreed within 0.13 meV per atom in nine of ten, but about one magnetic run in fifty ended in another state."}, "notes": ["The moments are spins alone, and a site's is that within a sphere whose radius is about 0.4 of its atom's shortest bond.", "A label such as La1 counts that element's sites, in the structure's order.", "The polarisation is averaged over about 0.1 eV."], "caution": "Some of these results are doubtful; see the notes after them.", "values": {"magnetic_order": "ferromagnetic", "kind_of_order_is_decided_in_this_method": false, "net_moment_μB_per_formula_unit": 0.8, "magnetisation_T": 0.053, "site_moments_μB": {"La1": 0.06, "La2": 0.04}, "spin_polarisation_at_fermi_level_percent": 5, "list_of_orders": [{"order": "parallel spins", "energy_meV_per_magnetic_atom": 0}, {"order": "no moments", "energy_meV_per_magnetic_atom": 23}]}, "structure": {"cell": {"a": 8.527, "b": 14.848, "c": 6.655, "beta": 123.52}, "sites": [["La", "8f", 0.1342, 0.2004, 0.141], ["La", "8f", 0.2317, 0.0465, 0.7102], ["C", "4e", 0, 0.0709, 0.25], ["As", "4e", 0, 0.6159, 0.25]], "relaxed_in": "r²SCAN", "starting_structure": "a calculated one from the Alexandria database"}, "ground_state": {"method": "r²SCAN", "program": "dft", "energy_above_hull_meV_per_atom": 89}, "notes_on_the_results": {"notes": ["By their coarse meshes of k-points, the list's energies can be several meV off.", "The magnetic order is undecided, since a rougher run with opposed spins, which are slight within the atomic spheres, ended near or below parallel spins and wasn't followed up. The values are for the lowest of the other states. DFT often gives a metal weak moments that the real one lacks, so this one's may not be real.", "No state is clearly lower than this one, of those found from seven collinear starts. The list's distances and energies, per La, are from rougher runs with fewer k-points, on the structure relaxed from parallel spins. With the two compared states relaxed and with the full k-points, the best other state lies 13.1 meV per La higher. Most of the moment lies outside the spheres of the atoms that count as magnetic, so these energies aren't couplings between those atoms' spins. One rougher run, whose opposed spins are slight within the atomic spheres, ended 3.2 meV per La above parallel spins, and isn't counted among the other states. So parallel spins may lead by less or not at all."]}}